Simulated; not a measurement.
{"formula": "C11H10O5", "space_group": "P2_1", "property": "spin–orbit splittings at the band edges", "method": {"name": "r²SCAN with spin–orbit coupling", "program": "dft", "known_error": "In our tests on 11 semiconductors with no atom heavier than tellurium, r²SCAN's split-off energies were typically 5% under the measured ones (in Carrier and Wei, arXiv:cond-mat/0403409), while its gaps are usually too narrow, and its spin splittings have had only one test against measurement (Sakano et al., arXiv:1205.3005)."}, "notes": ["The bands, and so the gap, were made self-consistent with spin–orbit coupling, with no atom moved.", "Coordinates of k are in the reciprocal axes of the conventional cell.", "The remaining notes are on the crystal's structure and ground state.", "In a crystal of molecules, the gap in r²SCAN+rVV10 was typically 35 to 45% narrower than by G₀W₀ in our tests."], "values": {"r²SCAN_gap_without_the_coupling_eV": 3.45, "r²SCAN_gap_with_the_coupling_eV": 3.44, "valence_top_at": "zone-boundary point k = (0, 0, 0.5)", "conduction_bottom_at": "zone-boundary point k = (0.5, 0, 0)", "valence_spin_splitting_meV": 0, "valence_spin_splitting_coefficient_α_eV_Å": "under 0.05", "conduction_spin_splitting_meV": 0, "conduction_spin_splitting_coefficient_α_eV_Å": "under 0.05"}, "structure": {"cell": {"a": 7.041, "b": 9.025, "c": 7.296, "beta": 99.95}, "sites": [["C", "2a", 0.0217, 0, 0.168], ["C", "2a", 0.0626, 0.145, 0.2151], ["C", "2a", 0.1002, 0.8877, 0.2897], ["C", "2a", 0.1763, 0.1865, 0.3853], ["C", "2a", 0.2152, 0.3471, 0.4068], ["C", "2a", 0.2083, 0.9264, 0.4655], ["C", "2a", 0.2443, 0.0761, 0.5157], ["C", "2a", 0.2961, 0.8079, 0.5879], ["C", "2a", 0.332, 0.9803, 0.8394], ["C", "2a", 0.3571, 0.104, 0.7069], ["C", "2a", 0.4636, 0.9918, 0.0244], ["H", "2a", 0.0087, 0.2316, 0.1171], ["H", "2a", 0.0627, 0.4703, 0.9655], ["H", "2a", 0.1414, 0.6797, 0.3225], ["H", "2a", 0.1807, 0.9734, 0.8555], ["H", "2a", 0.3338, 0.4971, 0.5676], ["H", "2a", 0.3092, 0.2059, 0.764], ["H", "2a", 0.3861, 0.4922, -0.0051], ["H", "2a", 0.4409, 0.899, 0.1138], ["H", "2a", 0.4356, 0.0945, 0.0939], ["H", "2a", 0.5101, 0.1187, 0.6994], ["O", "2a", 0.0679, 0.7486, 0.2317], ["O", "2a", 0.1493, 0.4376, 0.2877], ["O", "2a", 0.3033, 0.6792, 0.5315], ["O", "2a", 0.3295, 0.3874, 0.5639], ["O", "2a", 0.376, 0.8366, 0.7612]], "relaxed_in": "r²SCAN+rVV10", "starting_structure": "a measured one from the Crystallography Open Database"}, "ground_state": {"method": "r²SCAN+rVV10", "program": "dft", "energy_above_hull_meV_per_atom": 176, "magnetic_order": "none"}, "notes_on_the_results": {"notes": ["Without the coupling, neither edge is a threefold level that lies clear of the other bands, so no split-off energy is given.", "Spins at the valence edge: the band's two branches lie within 1 meV of each other. Near the zone-boundary point k = (0, 0, 0.5) they have no splitting that is linear in k, or one with a coefficient under 0.05 eV Å.", "Spins at the conduction edge: the band's two branches lie within 1 meV of each other. Near the zone-boundary point k = (0.5, 0, 0) they have no splitting that is linear in k, or one with a coefficient under 0.05 eV Å.", "The remaining notes are on the crystal's structure and ground state.", "Its volume ends 5% smaller than in the measured structure from which it began. The calculation leaves out thermal and zero-point expansion."]}, "run_times": {"this_property": ["r²SCAN single point, 2 runs (52 atoms): 6 s (24 k-points) and 15 s (90 k-points) on 16 vCPUs (AMD EPYC).", "r²SCAN single point with band energies, 2 runs (52 atoms, 24 k-points): 12 s (bands at 43 k-points) and 38 s (bands at 82 k-points) on 16 vCPUs.", "r²SCAN+SOC single point with band energies (52 atoms, 24 k-points, with a search for the band edges over many further k-points): 73 s on 16 vCPUs (AMD EPYC).", "Together these used 38 vCPU-minutes."]}}